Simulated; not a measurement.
{"formula": "Ba2GdRuO6", "space_group": "Fm-3m", "property": "relaxed structure and formation energy", "method": {"name": "r²SCAN", "program": "dft", "known_error": "On oxides and halides in our tests, it missed measured formation enthalpies by 0.07 eV per atom and volumes by 1% on average. Its competing phases and elements may have used any of our builds. Put on one zero, their energies agreed within 0.13 meV per atom in nine of ten, but about one magnetic run in fifty ended in another state."}, "notes": ["A learned potential took the relaxation's first steps, and DFT finished it. No distortion of lower symmetry was looked for, except any that an order of spins or orbitals brings, so the crystal may be unstable against one.", "The hull is built from a list of measured and predicted phases of these elements, in the same method. Most of those were relaxed by a learned potential and then loosely by DFT, which in a few left the potential's cell as it was.", "In our tests the cohesive energies of 22 transition metals missed by 0.4 eV per atom on average, and a compound carries its elements' errors in proportion.", "The formation energy is relative to bcc Ba, ferromagnetic hcp Gd, hcp Ru and O₂ molecules.", "Its gap is called direct or indirect in the zone of the magnetic cell, which is twice as large as the crystal's primitive cell and folds its bands.", "The calculation leaves out spin–orbit coupling, which is strong on Ru, and can change or remove the moments, and with them the order and any gap.", "r²SCAN can choose the wrong magnetic order, or give one to a crystal that really has none."], "caution": "Some of these results are doubtful; see the notes after them.", "structure": {"cell": {"a": 8.405}, "sites": [["Ba", "8c", 0.25, 0.25, 0.25], ["Gd", "4a", 0, 0, 0], ["Ru", "4b", 0.5, 0.5, 0.5], ["O", "24e", 0.2675, 0, 0]], "relaxed_in": "r²SCAN", "before_relaxation": {"source": "a calculated one from the Materials Project", "space_group": "C2/m", "cell": {"a": 10.398, "b": 6.001, "c": 6.011, "beta": 125.3}, "sites": [["Ba", "4i", 0.2498, 0, 0.7496], ["Gd", "2a", 0, 0, 0], ["Ru", "2d", 0, 0.5, 0.5], ["O", "4i", 0.2665, 0, 0.2458], ["O", "8j", 0.0105, 0.2662, 0.2771]]}}, "values": {"formation_energy_eV_per_atom": -2.706, "energy_above_hull_meV_per_atom": 0, "cohesive_energy_eV_per_atom": 5.85, "band_gap_eV": 0.93, "gap_is_direct": false, "least_direct_gap_eV": 1.06, "density_g_per_cm3": 7.04, "volume_Å3_per_atom": 14.84, "magnetic_order": "antiferromagnetic", "kind_of_order_is_decided_in_this_method": true, "net_moment_μB_per_formula_unit": 0.0, "dimensions_of_bonding": 3, "is_polar": false, "nearest_neighbours_Å": {"Ru–O": 1.95, "Gd–O": 2.25, "Ba–O": 2.98}, "neighbours": {"Ba": "12 O at 2.98 Å [BaO₁₂ cuboctahedron]", "Gd": "6 O at 2.25 Å [GdO₆ octahedron]", "Ru": "6 O at 1.95 Å [RuO₆ octahedron]", "O": "1 Ru at 1.95 Å, 1 Gd at 2.25 Å and 4 Ba at 2.98 Å"}, "shortest_distances_of_other_pairs_Å": {"Ba–Gd": 3.64, "Ba–Ru": 3.64}, "lowest_mixture_of_other_formulas": [{"formula": "Ba3GdRu2O9", "space_group": "P6_3/mmc", "share_of_atoms": 0.375, "formation_energy_eV_per_atom": -2.487}, {"formula": "Ba5Ru2O9(O2)", "space_group": "C2/c", "share_of_atoms": 0.225, "formation_energy_eV_per_atom": -2.271, "structure_is_from": "the Materials Project"}, {"formula": "Ba5Ru2O10", "space_group": "C222_1", "share_of_atoms": 0.212, "formation_energy_eV_per_atom": -2.357, "structure_is_by_analogy": true}, {"formula": "Gd2O3", "space_group": "Ia-3", "share_of_atoms": 0.188, "formation_energy_eV_per_atom": -3.722, "structure_is_from": "the Materials Project"}], "energy_above_that_mixture_meV_per_atom": -64}, "notes_on_the_results": {"notes": ["The crystal's relaxation began in space group C2/m with 10 atoms in the primitive cell, and ended within 0.03 Å of the higher symmetry of space group Fm-3m.", "Through its 12 O, Ba shares faces with 6 Ba, 4 Gd and 4 Ru, and corners with 12 Ba. Through its 6 O, Gd shares faces with 8 Ba, and corners with 6 Ru. Through its 6 O, Ru shares faces with 8 Ba, and corners with 6 Gd.", "The Ba₅Ru₂O₁₀ in the mixture lies 10 meV per atom below a measured form, which is in space group P6_3/mmc (COD 4030644).", "Another structure of this formula, one from the Materials Project in space group C2/m, is level with the crystal, and has nearly the same volume.", "The relaxed crystal is itself among the listed phases, one built by analogy with a form of Ba₂YRuO₆.", "Without a U, the gap in r²SCAN of a compound with moments on an open d shell can be several times too narrow."]}, "run_times": {"relaxation_and_ground_state": ["r²SCAN single point (10 atoms, 4×4×4 k-mesh, spin-polarised): 3 s on one H100 GPU.", "r²SCAN single point, 11 runs (spin-polarised): from 8 s (20 atoms, 36 k-points, light settings) to 79 s (10 atoms, 384 k-points) on 4 vCPUs, summing to 4.6 min.", "r²SCAN single point, 3 runs (20 atoms, spin-polarised, light settings): from 5 s (54 k-points) to 17 s (64 k-points) on 16 vCPUs (AMD EPYC), summing to 33 s.", "r²SCAN relaxation (10 atoms, 5×5×5 k-mesh, spin-polarised, 7 steps): 48 s on 4 vCPUs (Intel Xeon 6975P-C).", "r²SCAN relaxation, 2 runs (spin-polarised): 13 s (10 atoms, 280 k-points, 2 steps) and 35 s (20 atoms, 140 k-points, 6 steps) on 16 vCPUs (AMD EPYC).", "r²SCAN single point with band energies (20 atoms, 140 k-points, bands at 243 k-points, spin-polarised): 79 s on 16 vCPUs (Intel Xeon).", "r²SCAN single point with band energies (20 atoms, 140 k-points, bands at 29 k-points, spin-polarised): 95 s on 4 vCPUs (Intel Xeon 6975P-C).", "Together these used 70 vCPU-minutes and 3 s of an H100."]}}